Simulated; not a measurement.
{"material": "amorphous Ti₆₅Hf₂₅Y₁₀ oxide", "nominal_atomic_percent": {"Hf": 8.47, "O": 66.1, "Ti": 22.03, "Y": 3.39}, "how_its_cells_were_made": "The learned potential PET-MAD-S 1.6 cooled 6 melts of about 100 atoms (starting temperature 3700 to 4100 K) at 82 to 91 K/ps, with its pressure corrected to DFT's, to 45% of their starting temperature, and then to 300 K in a few ps. VASP, in r²SCAN+rVV10 without spin, then relaxed each glass's atoms and volume at 0 K. Springs kept the hot anions from pairing. So fast a quench leaves more disorder than a real glass has, and the composition may really crystallise or unmix.", "cell": "Number 5 of 6. One cell's values scatter about the glass's.", "atoms_in_the_cell": {"Hf": 8, "O": 66, "Ti": 22, "Y": 4}, "structure": {"method": "A learned potential's quench, last relaxed in r²SCAN+rVV10 by our DFT code.", "cubic_cell_side_angstrom": 10.529, "positions_angstrom": {"Hf": [[6.04, 2.71, 7.89], [5.64, 10.0, 10.07], [6.37, 2.5, 0.74], [4.69, 9.82, 2.64], [4.26, 7.23, 0.57], [7.07, 8.33, 4.78], [0.2, 6.83, 0.85], [10.13, 2.01, 7.97]], "O": [[4.9, 6.61, 7.11], [8.98, 8.29, 3.87], [0.29, 6.44, 8.84], [4.37, 0.55, 4.33], [3.95, 3.06, 4.33], [0.21, 6.05, 2.81], [3.79, 5.71, 9.84], [0.47, 8.73, 7.36], [9.73, 4.16, 4.56], [6.44, 4.38, 4.14], [9.59, 0.14, 8.62], [7.01, 3.91, 6.52], [3.81, 9.7, 0.47], [1.61, 4.37, 4.59], [6.21, 6.26, 0.63], [5.77, 8.56, 1.29], [2.1, 3.18, 2.33], [5.73, 9.12, 6.38], [9.53, 1.37, 6.02], [9.18, 4.4, 9.66], [7.63, 6.33, 8.67], [10.28, 6.78, 5.71], [0.99, 4.98, 0.47], [8.07, 2.06, 8.07], [8.76, 6.53, 0.78], [3.28, 8.26, 2.28], [8.42, 1.35, 0.55], [4.44, 5.64, 4.74], [2.25, 4.11, 8.71], [4.44, 10.19, 8.38], [6.73, 9.97, 3.58], [0.42, 0.11, 0.86], [1.87, 9.96, 9.44], [6.54, 1.08, 6.39], [8.24, 9.39, 1.2], [2.77, 0.3, 2.37], [6.98, 7.0, 3.19], [2.11, 5.42, 6.68], [0.23, 2.61, 9.78], [10.14, 8.46, 10.02], [0.65, 8.42, 2.14], [3.95, 5.8, 2.24], [10.05, 3.03, 2.18], [5.96, 1.41, 9.53], [3.25, 1.88, 9.91], [3.19, 9.54, 6.3], [2.1, 7.34, 4.62], [10.5, 3.96, 7.26], [7.25, 6.65, 5.93], [7.32, 9.6, 8.89], [2.72, 7.59, 7.88], [0.7, 9.39, 4.87], [4.95, 8.27, 4.11], [1.56, 1.53, 7.47], [4.17, 1.71, 7.1], [2.07, 7.68, 0.13], [6.22, 3.9, 9.56], [7.79, 3.88, 1.03], [5.88, 0.53, 1.38], [8.32, 9.29, 6.31], [4.81, 3.33, 1.67], [9.33, 0.69, 3.46], [1.51, 1.65, 4.6], [4.56, 4.22, 7.22], [5.08, 8.04, 9.36], [7.17, 2.07, 2.82]], "Ti": [[2.91, 0.83, 8.6], [3.42, 5.58, 7.99], [5.96, 5.34, 5.97], [2.82, 1.87, 3.37], [4.53, 8.34, 7.64], [1.83, 8.42, 6.13], [3.68, 7.04, 3.71], [9.48, 10.17, 10.5], [7.34, 7.49, 1.58], [0.46, 4.67, 9.14], [4.85, 0.26, 6.06], [0.51, 4.23, 3.11], [10.53, 0.56, 4.76], [9.37, 2.99, 0.54], [4.85, 4.33, 3.33], [7.46, 5.3, 10.06], [0.38, 5.09, 5.82], [1.24, 8.31, 8.98], [2.0, 9.59, 1.06], [7.78, 0.4, 2.43], [7.9, 0.1, 7.54], [0.09, 7.79, 3.82]], "Y": [[2.68, 3.19, 6.31], [2.98, 3.85, 0.34], [8.95, 7.49, 7.49], [7.97, 2.83, 4.74]]}}, "density": {"method": "The volume that VASP's r²SCAN+rVV10 gave after the learned potential's quench.", "known_error": "It was 4% from the measured density (root mean square) in 45 oxide glasses and dense films.", "g_per_cm3": 5.54}, "thermal_conductivity": {"method": "Calculated by the harmonic theory of Allen and Feldman, in r²SCAN+rVV10 without spin, by our plane-wave PAW DFT code. That relaxed the cell's atoms again at its volume, to 0.003 eV/Å, and found its force constants by perturbation theory, at 500 eV and Γ. They were interpolated to 4×4×4 wavevectors, with the long-ranged forces of the Born charges. A mode's diffusivity sums its couplings to the others by the heat flux, and we gave that sum's delta function a Gaussian's standard deviation of 1.2 meV, which is four spacings of the lower half of the modes. The modes have Bose–Einstein statistics, and the structure is frozen at every temperature. Anharmonicity, the long free paths of sound waves, any electrons' heat and a film's interfaces are left out.", "known_error": "It usually reads low, and it failed its check on films. For about 55 bulk oxide glasses at room temperature, it gave a median 0.8 of the measured value, and 0.65 to 1.1 for eight in ten. About a quarter of those were measured as diffusivities, which we multiplied by our own heat capacities. For 19 oxide and nitride films the median was 0.8 too, but that range was 0.5 to 1.6, and it predicted the changes between one laboratory's films no better than assuming none. In–Zn and In–Ga–Zn oxides read 0.45 to 0.75, and no oxide of Hf or Zr could be checked. Other temperatures are nearly unchecked, and the cold values can be much lower still, as Si₃N₄'s was at 100 K.", "at_300_k_w_per_m_k": 0.965, "along_x_y_and_z_at_300_k_w_per_m_k": [0.917, 0.992, 0.985], "by_temperature_w_per_m_k": {"100 K": 0.432, "150 K": 0.629, "200 K": 0.778, "250 K": 0.886, "300 K": 0.965, "400 K": 1.06, "500 K": 1.12, "600 K": 1.16}}, "dielectric_response": {"method": "Perturbation theory in r²SCAN+rVV10 by our DFT code, on a shifted 2×2×2 mesh, with the ions' part from the harmonic modes at Γ. One soft mode can dominate that part in a cell.", "known_error": "These weren't themselves checked against measurements. In 356 oxide cells both constants were a median 2% above those of a method in VASP, whose static constant erred by about 25% against measured oxides. That one was 1.6 to 1.8 times too high for five of nine films with much La or Zr, and only 0.4 to 0.6 of the four highest measured constants, those of Nb₂O₅, SrTa₂O₆, LaLuO₃ and a bismuth borate.", "electronic_dielectric_constant": 5.03, "static_dielectric_constant": 23.6, "mean_born_charges_e": {"Hf": 5.4, "O": -2.56, "Ti": 4.95, "Y": 4.19}}, "run_times": ["r²SCAN+rVV10 relaxation, perturbation theory with a field and Allen–Feldman sums in our DFT code (100 atoms): 564 s on 16 vCPUs (AMD EPYC)."]}